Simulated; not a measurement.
{"formula": "YFeO3", "space_group": "Pnma", "property": "the gap in a hybrid made for molecules, with unscreened exchange at long range", "method": {"name": "a long-range corrected hybrid, starting from the crystal as relaxed in r²SCAN+U (U = 2.5 eV on Fe)", "program": "dft", "settings": {"hybrid": "LC-wPBE"}, "run_in": "LC-ωPBE", "as_run": ["The DFT code calculated the crystal as relaxed in r²SCAN+U, with no atom moved and in its magnetic order, in LC-ωPBE, which has no exact exchange at short range and 100% at long range, on PBE."], "in_general": "CAM-B3LYP (Yanai et al., 2004) and LC-ωPBE (Vydrov and Scuseria, 2006) lack a crystal's screening. Spin–orbit coupling and zero-point motion are left out. Allowing for those, in our tests CAM-B3LYP's gaps were 1 to 3 eV too wide in semiconductors and main-group oxides, and LC-ωPBE's 4 to 5, reaching 5 and 7 with partly filled d shells. CAM-B3LYP was within about 1 eV in alkali halides and alkaline-earth fluorides. The DFT code gives the levels and the moments. Our own scripts find the band edges, taking levels between the k-mesh's points from a like hybrid of shorter range."}, "notes": ["The DFT code calculated the crystal as relaxed in r²SCAN+U, with no atom moved and in its magnetic order, in LC-ωPBE, which has no exact exchange at short range and 100% at long range, on PBE."], "structure": {"cell": {"a": 5.601, "b": 7.629, "c": 5.285}, "sites": [["Y", "4c", 0.0687, 0.25, 0.4811], ["Fe", "4a", 0, 0, 0], ["O", "4c", 0.459, 0.25, 0.6127], ["O", "8d", 0.1958, 0.558, 0.6929]], "relaxed_in": "r²SCAN+U (U = 2.5 eV on Fe)", "starting_structure": "a measured one from the Crystallography Open Database"}, "values": {"band_gap_by_LC-ωPBE_in_eV": 8.92}, "notes_on_the_results": {"notes": ["Band gap (LC-ωPBE): 8.92 eV, direct, at the zone-boundary point k = (0, 0.5, 0.5). r²SCAN+U's own gap is 2.69 eV, and direct. Here k is in the reciprocal axes of the conventional cell.", "Moments in LC-ωPBE: Fe 4.00 (3.94 before) μB, with a net moment of 0.00 μB per formula unit."]}, "run_times": {"this_calculation": ["LC-ωPBE single point (20 atoms, 32 k-points, spin-polarised): 2.0 min on 16 vCPUs (Intel Xeon).", "The DFT code, double-range-separated hybrid single point with band energies (20 atoms, 32 k-points, bands at 1 k-point, spin-polarised): 2.1 min on 16 vCPUs (Intel Xeon).", "Together these used 66 vCPU-minutes."]}}